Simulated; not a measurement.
{"film": "amorphous In–Ga–Zn oxide (In:Ga:Zn = 4:1:1)", "defect": "one F in place of an O", "method": "Plane-wave PAW DFT in our DFT code, at the one k-point (¼, ¼, ¼) and at the film's own fixed lattice. r²SCAN found the structures, with the middle of a smooth cutoff at 330 eV in the searches and then at 540 eV. HSE06, DD-PBE0 and HISS are single points at those structures, at 510 eV. DD-PBE0 has 1/ε∞ = 0.257 of exact exchange, by the film's calculated ε∞, and HISS is a double range-separated hybrid. An even number of electrons was relaxed without spin, and then tested for a lower magnetic state in r²SCAN, but not in the hybrids. \"HSE06, relaxed\" is no single point, but has each structure converged again in HSE06. At each charge DFT relaxed starting structures about the site. Where a first round of those gave a form of the wanted sort, with an even number of electrons, a learned potential proposed more. The lowest form of that sort was taken, which needn't be the lowest in the cell. Where hops were searched, it then settled, step by step, into any lower minimum that it reaches with its charge kept, either over less than 0.2 eV or, if that minimum is no hop away, by a way no higher than its lowest hop. The film wasn't annealed about it. At +1 it's the ion F⁻ at the chosen O's site, or within 2.5 Å of it. At −1, r²SCAN searched for a form that traps two further electrons on metals, of which one lies within 4.2 Å of that site or of the ion. Where there is none, or the level (+1/−1) lies over the conduction edge, it's a shallow donor as far as this search shows, and any such trap is at most metastable. Its starts had the ion at or beside its site, so that form and level are for an ion that has had no time to diffuse away. Parting into a neutral vacancy and a distant ion is often lower, and is estimated apart, where both were calculated. That adds the vacancy's formation energy to that of the added ion that is its cell's lowest in r²SCAN, with no interaction or barrier. Charge 0 wasn't searched, since all three traps of one electron that we tested gave it to the band in a larger cell. A formation energy has the Fermi level at the same method's conduction edge, counts F from ½F₂ and O from ½O₂ at rest, and has Kumagai and Oba's correction for a charge's images. A level (q/q′) is the Fermi level at which those charges' lowest forms tie. Unless they say otherwise, levels are counted from the same method's conduction edge in the perfect cell, with its atoms at rest, so a positive one is in the band. The valence edge is that cell's highest filled level, and a level under it means that the holes would rather be in the band. Two charges' forms may lie at different places, and what is calculated from both then includes the energy of that move. A site that has no such form, as one that traps nothing, has no value. Two sites that lead to one form count once. Each quantity is over the sites that have it in all the methods shown, if there are at least four, and a method that lacks over a fifth of its sites isn't shown. Any groups are by the metals about the defect's anion, or for a level or a filling about the O that was taken out.", "film's_making": "The film is modelled by 7 cubic, periodic and stoichiometric cells of 174 atoms, with no surface and no hydrogen of their own. A learned potential cooled each from a melt, at 10 K/ps from 1,900 to 700 K, at no pressure. 1 more of this film's cells was dropped for beginning to crystallise. r²SCAN relaxed the cells to zero pressure, though a cube keeps a shear stress of about 1 GPa, and aged them: it put a vacancy (neutral, and +2) or a proton at each O, or a hydride beside each metal atom, relaxed, undid that and relaxed again, and kept any form that was over 0.04 eV lower with no O–O or metal–metal bond. A wider search can still find lower ones. A sputtered or ALD film isn't made so, and its structure may differ.", "known_errors": {"levels": "At 30 sites of ten such defects in three compositions, r²SCAN's search was repeated with up to twice the starts and other random shakes. Of their 55 forms, 51 kept their energy within 0.05 eV. The other four differed by 0.3 to 0.5 eV (20 to 35% of r²SCAN's mean gap), two each way, so a search can miss a lower form. The two that fell were among the five traps beside F or Cl, so the level (+1/−1) may well be too high, there by 0.15 eV. In cells four times as large, relaxed again in r²SCAN at the lower cutoff and with no new search, 55 formation energies moved by 0.13 eV, and 39 levels by 0.12 (root mean squares; both about 9% of that gap). Those of charged added O, of two holes and of two trapped electrons moved by up to 0.5. At the same structures, 16 r²SCAN levels differed in VASP by 0.04 eV, and 47 formation energies by 0.08 (root mean squares; 3 and 6% of that gap). From each method's conduction edge, 27 two-electron levels of added O, and of N, F or Cl in an O's place, lay on average 0.60 eV higher in r²SCAN than in the RPA with G₀W₀'s edge, and 0.42 higher in HSE06 (20 and 14% of G₀W₀'s gap). DD-PBE0's and HISS's differed from the RPA's by 2 and 4% of it (root mean squares)."}, "lab_check": {"levels": "No energy or level of this defect in an amorphous film was compared with a measurement, so those and their trends with composition are unchecked. In crystals, the enthalpies of making ZnF₂ and GaF₃ from their metals' oxides and F₂, with O₂ given off, were compared with measured ones, at 298 K and with r²SCAN's harmonic modes. HSE06's were 2.5% off (0.05 eV for each F; a root mean square), within our bar of 0.2 eV, r²SCAN's and DD-PBE0's 3%, and HISS's 6%. In crystalline In₂O₃ and ZnO, r²SCAN's search found no form that traps further electrons. That agrees with measured films of In₂O₃ and (Mg,Zn)O, in which F is a shallow donor, though most of their F gives no carrier. HSE06's gap of amorphous InGaZnO₄ is 21% under measured ones, and DD-PBE0's and HISS's are 8 to 9% over."}, "density_g/cm³": 6.37, "sites": "14 in 7 cells, each an O that was chosen at random, apart from its cell's others", "of_which_had_their_hops_searched,_and_so_could_settle_lower": 14, "mean_gap_eV": {"r²SCAN": 1.17, "HSE06": 2.21, "DD-PBE0": 2.96, "HISS": 3.11, "HSE06, relaxed": 2.28}, "sites_with_a_form_from_r²SCAN's_search,_by_charge": {"+1": 14, "−1": 11}, "sites_with_no_trap_for_further_electrons_at_the_defect_in_r²SCAN,_which_alone_searched_them": 3, "sites_with_both_even_charges,_by_the_stablest_at_the_conduction_edge": {"r²SCAN": {"+1": 11}, "HSE06": {"+1": 11}, "DD-PBE0": {"+1": 11}, "HISS": {"+1": 11}, "HSE06, relaxed": {"+1": 10}}, "the level (+1/−1) from the conduction edge, in eV": {"sites": 10, "mean": {"r²SCAN": 1.36, "HSE06": 1.23, "DD-PBE0": 0.91, "HISS": 0.98, "HSE06, relaxed": 1.17}, "standard_deviation": {"r²SCAN": 0.35, "HSE06": 0.36, "DD-PBE0": 0.36, "HISS": 0.39, "HSE06, relaxed": 0.36}, "least": {"r²SCAN": 0.93, "HSE06": 0.79, "DD-PBE0": 0.47, "HISS": 0.49, "HSE06, relaxed": 0.75}, "most": {"r²SCAN": 1.91, "HSE06": 1.77, "DD-PBE0": 1.45, "HISS": 1.52, "HSE06, relaxed": 1.73}, "note": "It leaves out the 3 at which r²SCAN found no trap. At 10 of the 10 the trap is shallow in r²SCAN, and a larger cell may not hold it."}, "the formation energy at charge +1, in eV": {"sites": 14, "mean": {"r²SCAN": -1.54, "HSE06": -1.34, "DD-PBE0": -1.02, "HISS": -0.99, "HSE06, relaxed": -1.29}, "standard_deviation": {"r²SCAN": 0.27, "HSE06": 0.26, "DD-PBE0": 0.26, "HISS": 0.27, "HSE06, relaxed": 0.26}, "least": {"r²SCAN": -1.98, "HSE06": -1.77, "DD-PBE0": -1.44, "HISS": -1.43, "HSE06, relaxed": -1.68}, "most": {"r²SCAN": -1.06, "HSE06": -0.83, "DD-PBE0": -0.5, "HISS": -0.4, "HSE06, relaxed": -0.77}, "note": "At 3 of the 14 sites r²SCAN found no trap for further electrons at the defect."}, "the formation energy at charge −1, in eV": {"sites": 10, "mean": {"r²SCAN": 1.26, "HSE06": 1.18, "DD-PBE0": 0.87, "HISS": 1.02, "HSE06, relaxed": 1.11}, "standard_deviation": {"r²SCAN": 0.73, "HSE06": 0.75, "DD-PBE0": 0.75, "HISS": 0.8, "HSE06, relaxed": 0.74}, "least": {"r²SCAN": 0.59, "HSE06": 0.31, "DD-PBE0": 0.0, "HISS": -0.03, "HSE06, relaxed": 0.27}, "most": {"r²SCAN": 2.62, "HSE06": 2.58, "DD-PBE0": 2.28, "HISS": 2.39, "HSE06, relaxed": 2.49}, "note": "Those that have it needn't be typical. At 3 of the 14 sites r²SCAN found no trap for further electrons at the defect. At 10 of the 10 the trap is shallow in r²SCAN, and a larger cell may not hold it."}, "the Fermi level at which the ion at charge +1 would take two electrons and part into a neutral vacancy and a distant ion, from the conduction edge, in eV": {"sites": 8, "mean": {"r²SCAN": 1.02, "HSE06": 0.88, "DD-PBE0": 0.56, "HISS": 0.62, "HSE06, relaxed": 0.82}, "standard_deviation": {"r²SCAN": 0.11, "HSE06": 0.13, "DD-PBE0": 0.13, "HISS": 0.19, "HSE06, relaxed": 0.12}, "least": {"r²SCAN": 0.87, "HSE06": 0.7, "DD-PBE0": 0.37, "HISS": 0.34, "HSE06, relaxed": 0.66}, "most": {"r²SCAN": 1.2, "HSE06": 1.09, "DD-PBE0": 0.78, "HISS": 0.99, "HSE06, relaxed": 1.01}, "note": "Those that have it needn't be typical. At 3 of the 8 the vacancy is shallow in r²SCAN."}, "the energy of filling the same site's vacancy from ½F₂, from charge 0 to +1, with electrons at the conduction edge, in eV": {"sites": 8, "mean": {"r²SCAN": -5.14, "HSE06": -4.75, "DD-PBE0": -4.47, "HISS": -4.9, "HSE06, relaxed": -4.67}, "standard_deviation": {"r²SCAN": 0.15, "HSE06": 0.14, "DD-PBE0": 0.15, "HISS": 0.26, "HSE06, relaxed": 0.14}, "least": {"r²SCAN": -5.38, "HSE06": -4.91, "DD-PBE0": -4.63, "HISS": -5.36, "HSE06, relaxed": -4.84}, "most": {"r²SCAN": -4.92, "HSE06": -4.49, "DD-PBE0": -4.19, "HISS": -4.5, "HSE06, relaxed": -4.39}, "note": "Those that have it needn't be typical."}, "the energy of filling the same site's vacancy from ½F₂, from charge +2 to +1, with electrons at the conduction edge, in eV": {"sites": 11, "mean": {"r²SCAN": -4.03, "HSE06": -3.97, "DD-PBE0": -4.33, "HISS": -4.69, "HSE06, relaxed": -4.02}, "standard_deviation": {"r²SCAN": 0.35, "HSE06": 0.29, "DD-PBE0": 0.29, "HISS": 0.3, "HSE06, relaxed": 0.29}, "least": {"r²SCAN": -4.5, "HSE06": -4.32, "DD-PBE0": -4.67, "HISS": -5.08, "HSE06, relaxed": -4.42}, "most": {"r²SCAN": -3.37, "HSE06": -3.53, "DD-PBE0": -3.88, "HISS": -4.27, "HSE06, relaxed": -3.57}, "note": "Those that have it needn't be typical."}}